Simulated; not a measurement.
{"formula": "Ba4B11O20F", "space_group": "Cmc2_1", "property": "relaxed structure and ground state", "method": {"name": "rev-vdW-DF2", "program": "VASP 6.6.1", "in_general": "The crystal is relaxed with density functional theory in VASP, a plane-wave PAW code, using rev-vdW-DF2, a nonlocal van der Waals functional, with spin. DFT starts from a learned potential's guess (PET-MAD or PET-OMat) where that lies near the starting structure, and from the starting structure too where the guess goes far. A few collinear magnetic orders are tried wherever a moment survives, and the relaxation keeps the starting symmetry unless such an order lowers it. All this is at 0 K, for perfectly ordered crystals, without zero-point energy, spin–orbit coupling or a Hubbard U. VASP gives the energies, forces and stresses, and our own optimiser moves the atoms and the cell, with the stress corrected for the finite cutoff."}, "structure": {"cell": {"a": 18.895, "b": 10.696, "c": 8.633}, "sites": [["Ba", "4a", 0, 0.0882, 0], ["Ba", "4a", 0, 0.3239, 0.3768], ["Ba", "8b", 0.1735, 0.2516, 0.7135], ["B", "4a", 0, 0.3288, 0.7855], ["B", "8b", 0.0652, 0.4203, 0.0176], ["B", "8b", 0.1476, 0.2559, 0.1109], ["B", "8b", 0.1631, 0.1012, 0.3234], ["B", "8b", 0.1796, 0.0327, 0.057], ["B", "8b", 0.1901, 0.4701, 0.0343], ["O", "4a", 0, 0.2392, 0.6751], ["O", "4a", 0, 0.4809, 0.0604], ["O", "8b", 0.0632, 0.3709, 0.8538], ["O", "8b", 0.0796, 0.3162, 0.1225], ["O", "8b", 0.1225, 0.4835, 0.5245], ["O", "8b", 0.1412, 0.1442, 0.0107], ["O", "8b", 0.1529, 0.0808, 0.4786], ["O", "8b", 0.1669, 0.0021, 0.2233], ["O", "8b", 0.1712, 0.2215, 0.271], ["O", "8b", 0.2029, 0.3426, 0.0448], ["O", "8b", 0.2439, 0.4439, 0.5327], ["F", "4a", 0, 0.086, 0.2972]], "relaxed_in": "rev-vdW-DF2", "starting_structure": "a measured one from the Crystallography Open Database", "before_relaxation": {"space_group": "Cmc2_1", "cell": {"a": 18.811, "b": 10.715, "c": 8.603}, "sites": [["Ba", "4a", 0, 0.0865, 0], ["Ba", "4a", 0, 0.3266, 0.3717], ["Ba", "8b", 0.1743, 0.2508, 0.7132], ["B", "4a", 0, 0.3301, 0.7835], ["B", "8b", 0.0645, 0.4166, 0.0134], ["B", "8b", 0.1469, 0.2542, 0.1118], ["B", "8b", 0.1617, 0.0993, 0.3238], ["B", "8b", 0.1805, 0.0322, 0.059], ["B", "8b", 0.1903, 0.4664, 0.0361], ["O", "4a", 0, 0.2413, 0.6697], ["O", "4a", 0, 0.4785, 0.0554], ["O", "8b", 0.0621, 0.3686, 0.8509], ["O", "8b", 0.079, 0.3133, 0.1162], ["O", "8b", 0.1223, 0.4896, 0.5211], ["O", "8b", 0.143, 0.1431, 0.0106], ["O", "8b", 0.1534, 0.0794, 0.4788], ["O", "8b", 0.1665, 0.0025, 0.2238], ["O", "8b", 0.168, 0.2201, 0.2725], ["O", "8b", 0.2033, 0.3413, 0.0495], ["O", "8b", 0.2431, 0.4474, 0.5357], ["F", "4a", 0, 0.0881, 0.2976]]}}, "values": {"volume_Å3_per_atom": 12.12, "density_g_per_cm3": 3.83, "formation_energy_eV_per_atom": -2.827, "band_gap_eV": 4.91, "least_direct_gap_eV": 4.91, "magnetic_order": "none"}, "measured": ["Measured at an unlisted temperature: a = 18.811 Å, b = 10.715 Å and c = 8.603 Å (Wu et al., Journal of the American Chemical Society, 2013; COD 4119492). The relaxed volume is 0.6% larger. In the measured cell, the relaxed fractional coordinates put every atom within 0.07 Å of its measured place."], "notes_on_the_results": {"notes": ["Relaxed Ba₄B₁₁O₂₀F: space group Cmc2_1, 72 atoms in the primitive cell, 12.12 Å³ per atom, 3.83 g/cm³", "Neighbours: Ba1 has 2 F at 2.56 and 2.57 Å and 5 O (2 at 2.74, 2 at 3.05 and 1 at 3.24 Å) [4 more O at 3.41 to 3.49 Å]. Ba2 has 7 O (4 at 2.62 to 2.73 and 3 at 3.15 to 3.21 Å) and 1 F at 2.64 Å [4 more O at 3.48 to 3.53 Å]. Ba3 has 10 O at 2.72 to 3.30 Å [2 more O at 3.79 to 3.83 Å]. B1, B4 and B6 have 3 O at 1.35 to 1.41 Å. B2, B3 and B5 have 4 O at 1.44 to 1.51 Å. O1 has 1 B at 1.35 Å and 4 Ba (1 at 2.73, 1 at 3.24 and 2 at 3.30 Å). O2, O3, O7, O8 and O11 have 2 B at 1.37 to 1.51 Å (116 to 127° apart) and 1 Ba at 2.62 to 2.90 Å. O4 has 2 B at 1.44 and 1.46 Å (118° apart) and 2 Ba at 2.66 and 3.05 Å. O5 and O10 have 2 B at 1.37 to 1.51 Å (115 to 121° apart) and 2 Ba at 2.93 to 3.15 Å. O6 has 2 B at 1.45 and 1.48 Å (117° apart) and 2 Ba at 2.74 and 2.88 Å. O9 has 2 B at 1.37 and 1.50 Å (120° apart) and 1 Ba at 2.99 Å. F has 3 Ba (1 at 2.56, 1 at 2.57 and 1 at 2.64 Å). The shortest Ba–B distance is 3.17 Å.", "DFT ends in this structure both from the starting structure and from a learned potential's guess.", "Formation energy: −2.827 eV per atom, from bcc Ba (space group Im-3m), α-rhombohedral B (space group R-3m), O₂ molecules and F₂ molecules.", "Magnetism: no moments survive from a start with parallel spins.", "Band gap (rev-vdW-DF2): 4.91 eV, direct, at Γ. The valence bands are as high at a point near k = (0, 0, 0.26), to within 0.01 eV. Here k is in the reciprocal axes of the conventional cell."]}, "run_times": {"this_calculation": ["The learned potential PET-MAD, first guess at the structure, which DFT may not use (72 atoms): 32 s on 4 vCPUs (AMD EPYC).", "VASP, rev-vdW-DF2 single point, 3 runs (72 atoms): from 6.0 min (9 k-points, spin-polarised, light settings) to 10 min (36 k-points) on 32 vCPUs, summing to 22 min.", "The learned potential PET-OMat, finite-difference Hessian to precondition DFT's relaxation, 2 runs (72 atoms): 24 to 31 s each on 4 vCPUs (Intel Xeon).", "VASP, rev-vdW-DF2 relaxation, 2 runs (72 atoms): 21 min (6 k-points, 5 steps) and 23 min (9 k-points, 6 steps) on 32 vCPUs.", "VASP, rev-vdW-DF2 single point with band energies (72 atoms, 16 k-points, bands at 51 k-points): 30 min on 32 vCPUs (AMD EPYC).", "Together these used 51 vCPU-hours."]}}